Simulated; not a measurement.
{"guest": "Si", "face": "Al₃Ti(110)", "about": "Si in place of Al, from the face inwards. That bears on whether it gathers at the face of a growing film of Al3Ti, or is buried in it. The face was cut from the crystal with a = 3.83, c = 8.61 Å, with Al outermost.", "method": "Plane-wave PAW DFT in VASP 6.6.1, with its usual datasets at 450 eV. rev-vdW-DF2 made the structures, from the proposals of the learned potential PET-MAD. RPBE, BEEF-vdW and r²SCAN+rVV10 are single points on those, with all lengths scaled to each one's own lattice. The face is an ideal one, in a small cell with no other defect, and energies are electronic unless they say otherwise. The slab is Al42Ti12, 10.8 Å thick with its lowest 18 atoms held, in a cell of 0.70 nm² by 24.3 Å. Its k-mesh is 3×3 for structures and 4×4 shifted for energies, which are extrapolated from a Gaussian smearing of 0.2 eV, and have a dipole correction. The slab's runs have no spin, and each state was tested for a magnet from one start in rev-vdW-DF2. Against rev-vdW-DF2's, lengths are +1.0% in RPBE, +0.1% in BEEF-vdW, -0.4% in r²SCAN+rVV10. The guest is counted from solid Si, and the atom that it replaces from solid Al, which needn't be in equilibrium with this compound.", "search": "One Al atom was replaced in each of 4 of its planes, which belong to 2 unlike sublattices. Energies are compared within each. At each site, PET-MAD relaxed 32 starts up to 1.5 Å off the site, and DFT the lowest one or two that stayed within 2.4 Å of it and left the other atoms on theirs. Any structure in which whole planes of the film had slid was set aside, even if lower, since these values are for the unfaulted film. The guest may be lower between the atoms, on top of the face, or where a neighbour has filled the site, none of which is sought here, and nor is any barrier.", "known_errors": ["Our check against measurements, mostly quoted ones, had only lone atoms in pure metals, with no halogen and only two on a lattice site. It added the interstitials' zero-point energies. For the deepest H's energy against the enthalpy of solution in the bulk, in 14 cases (H), rev-vdW-DF2 was off by a mean 0.11 eV (24% of their mean size), and by 21% in the changes between them, which met our mark. The first figure is 42% in RPBE, 52% in BEEF-vdW and 23% in r²SCAN+rVV10. For the face's state against the deepest, beside the enthalpy of segregation, in 15 cases (C, S, Si and H), rev-vdW-DF2 was off by a mean 0.29 eV (23% of their mean size), and by 56% in the changes between them, which missed our mark. The first figure is 25% in RPBE, 25% in BEEF-vdW and 30% in r²SCAN+rVV10. Those on a lattice site were off by 0.70 eV (50%) and 0.75 eV (79%), against measurements that we had marked beforehand as weak.", "In random samples, the differences between a case's states and tops moved by a mean 0.01 eV (1% of their mean size) and at most 0.10 eV, in 174 cases, with two more k-points each way in rev-vdW-DF2. Lone atoms' formation energies then moved by a mean 0.01 eV (1% of their mean size) and at most 0.14 eV, in 171 cases. The Bader charges' grid wasn't tested.", "Our DFT code, a second code with its own datasets, differed on the energies between states and tops by a mean 0.02 eV (1% of their mean size) and at most 0.14 eV, in 122 cases, and in r²SCAN+rVV10 by a mean 0.02 eV (1% of their mean size) and at most 0.15 eV, in 122 cases. It didn't repeat the formation energies.", "On lattice sites, a larger slab moved those differences in rev-vdW-DF2 by a mean 0.11 eV (13% of their mean size) and at most 0.53 eV, in 18 cases, and the formation energies by a mean 0.09 eV (5% of their mean size) and at most 0.59 eV, in 20 cases.", "Between the atoms, a larger slab moved those differences in rev-vdW-DF2 by a mean 0.08 eV (4% of their mean size) and at most 0.37 eV, in 9 cases, and the formation energies by a mean 0.05 eV (4% of their mean size) and at most 0.20 eV, in 9 cases.", "With three times the starts, on the same potential, 1 of 119 states and 1 of 15 tops were new or over 0.05 eV lower."], "sites": [{"site_under_the_outermost_atoms_Å": 0.0, "sublattice": "A", "the_guest_lies": "in the site", "formation_energy_eV": {"rev-vdW-DF2": -0.28, "RPBE": -0.29, "BEEF-vdW": -0.28, "r²SCAN+rVV10": -0.32, "range": "0.04 eV, 14% of their mean size", "signs": "agree"}, "energy_over_that_at_5.4_Å_eV": {"rev-vdW-DF2": -0.08, "RPBE": -0.16, "BEEF-vdW": -0.14, "r²SCAN+rVV10": -0.17, "range": "0.09 eV, 65% of their mean size", "signs": "agree"}, "in_rev-vdW-DF2": {"move_off_the_site_Å": 0.2, "height_over_the_clean_face's_outermost_atoms_Å": -0.2, "nearest_neighbours_Å": {"Al": [2.5, 2.69, 2.69, 2.72, 2.72], "Ti": [2.7, 2.7]}, "bader_charge_e": -1.65, "largest_move_of_a_film_atom_Å": 0.06, "it_and_its_neighbours_Å": "Si 0.00 0.00 -0.20; Al 0.00 0.00 -2.70; Al -2.39 -1.23 -0.02; Al 2.39 1.23 -0.02; Ti 0.18 2.49 -1.23; Ti -0.18 -2.49 -1.23; Al -2.22 1.28 -1.11; Al 2.22 -1.28 -1.11"}}, {"site_under_the_outermost_atoms_Å": 1.1, "sublattice": "B", "the_guest_lies": "in the site", "formation_energy_eV": {"rev-vdW-DF2": -0.19, "RPBE": -0.14, "BEEF-vdW": -0.15, "r²SCAN+rVV10": -0.16, "range": "0.05 eV, 31% of their mean size", "signs": "agree"}, "energy_over_that_at_4.0_Å_eV": {"rev-vdW-DF2": 0.13, "RPBE": 0.13, "BEEF-vdW": 0.12, "r²SCAN+rVV10": 0.13, "range": "0.01 eV, 8% of their mean size", "signs": "agree"}, "in_rev-vdW-DF2": {"move_off_the_site_Å": 0.02, "height_over_the_clean_face's_outermost_atoms_Å": -1.09, "nearest_neighbours_Å": {"Ti": [2.63, 2.63, 2.86], "Al": [2.77, 2.77, 2.77, 2.77, 3.01, 3.01, 3.02, 3.02]}, "bader_charge_e": -1.28, "largest_move_of_a_film_atom_Å": 0.09, "it_and_its_neighbours_Å": "Si 0.00 0.00 -1.09; Ti -2.32 -1.23 -1.25; Ti 2.32 1.23 -1.25; Al 0.16 2.54 -0.01; Al 2.20 -1.29 -0.01; Al -2.20 1.30 -0.01; Al -0.16 -2.54 -0.01; Ti 0.00 0.00 -3.95; Al -2.22 1.29 -2.66; Al -0.18 -2.56 -2.66; Al 0.18 2.56 -2.66; Al 2.22 -1.29 -2.66"}}, {"site_under_the_outermost_atoms_Å": 4.0, "sublattice": "B", "the_guest_lies": "in the site", "formation_energy_eV": {"rev-vdW-DF2": -0.32, "RPBE": -0.27, "BEEF-vdW": -0.27, "r²SCAN+rVV10": -0.28, "range": "0.05 eV, 18% of their mean size", "signs": "agree"}, "in_rev-vdW-DF2": {"move_off_the_site_Å": 0.02, "height_over_the_clean_face's_outermost_atoms_Å": -3.98, "nearest_neighbours_Å": {"Ti": [2.59, 2.59, 2.62, 2.62], "Al": [2.88, 2.88, 2.88, 2.88, 2.91, 2.92, 2.92, 2.92]}, "bader_charge_e": -1.25, "largest_move_of_a_film_atom_Å": 0.14, "it_and_its_neighbours_Å": "Si 0.00 0.00 -3.98; Ti 0.00 0.00 -6.57; Ti 0.00 0.00 -1.39; Ti -2.31 -1.22 -4.03; Ti 2.31 1.22 -4.03; Al 0.17 2.56 -2.68; Al 2.22 -1.30 -2.68; Al -2.22 1.30 -2.68; Al -0.17 -2.56 -2.68; Al -2.22 1.29 -5.36; Al -0.18 -2.56 -5.36; Al 0.18 2.56 -5.37; Al 2.22 -1.29 -5.36"}}, {"site_under_the_outermost_atoms_Å": 5.4, "sublattice": "A", "the_guest_lies": "in the site", "formation_energy_eV": {"rev-vdW-DF2": -0.2, "RPBE": -0.13, "BEEF-vdW": -0.14, "r²SCAN+rVV10": -0.14, "range": "0.07 eV, 46% of their mean size", "signs": "agree"}, "in_rev-vdW-DF2": {"move_off_the_site_Å": 0.02, "height_over_the_clean_face's_outermost_atoms_Å": -5.38, "nearest_neighbours_Å": {"Al": [2.67, 2.68, 2.68, 2.71, 2.92, 2.92, 2.94, 2.94], "Ti": [2.8, 2.8, 2.83, 2.83]}, "bader_charge_e": -1.58, "largest_move_of_a_film_atom_Å": 0.05, "it_and_its_neighbours_Å": "Si 0.00 0.00 -5.38; Al 0.00 0.00 -2.70; Al -2.37 -1.26 -5.36; Al 2.37 1.26 -5.36; Al 0.00 0.00 -8.08; Ti -2.17 1.25 -6.64; Ti 2.17 -1.25 -6.64; Ti 0.18 2.50 -4.07; Ti -0.18 -2.50 -4.07; Al 0.19 2.57 -6.75; Al -0.19 -2.57 -6.75; Al 2.23 -1.29 -3.96; Al -2.24 1.29 -3.96"}}], "run_times": ["rev-vdW-DF2 single points on a crystal at several volumes in VASP, 3 runs (1 to 4 atoms): 364 to 546 s each on 16 vCPUs (AMD EPYC).", "RPBE single points on a crystal at several volumes in VASP, 3 runs (1 to 4 atoms): 19 to 60 s each on 16 vCPUs (AMD EPYC).", "BEEF-vdW single points on a crystal at several volumes in VASP, 3 runs (1 to 4 atoms): 347 to 553 s each on 16 vCPUs (AMD EPYC).", "r²SCAN+rVV10 single points on a crystal at several volumes in VASP, 3 runs (1 to 4 atoms): 100 to 367 s each on 16 vCPUs (AMD EPYC).", "a search with the learned potential PET-MAD, 5 runs (54 atoms): 29 to 50 s each on 16 vCPUs (AMD EPYC).", "rev-vdW-DF2 relaxation of a slab in VASP, with the learned potential PET-MAD choosing the steps, 6 runs (54 atoms): 468 to 1,607 s each on 16 vCPUs (AMD EPYC, Intel Xeon).", "rev-vdW-DF2 single point on a slab in VASP, with Bader's charges by critic2, 5 runs (54 atoms): 417 to 1,061 s each on 16 vCPUs (AMD EPYC, Intel Xeon).", "RPBE, BEEF-vdW and r²SCAN+rVV10 single points on a slab in VASP, 5 runs (54 atoms): 1,419 to 3,280 s each on 16 vCPUs (AMD EPYC, Intel Xeon).", "rev-vdW-DF2 test for spin in VASP, 5 runs (54 atoms): 953 to 2,959 s each on 16 vCPUs (AMD EPYC)."]}